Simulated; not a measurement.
{"material": "amorphous TiO₂", "defect": "Mg in place of Ti", "method": "These results are calculated by density functional theory, in the hybrid HSE06 unless a key names another functional. The film is modelled by 6 periodic cells, with no surface, which were chosen from 8 for a low energy and a wide gap. First the learned potential PET-MAD-S 1.6 quenched them from the melt at about 50 K/ps, with springs to keep hot anions from pairing. r²SCAN then aged each by keeping whichever of over 100 local disturbances lowered it, and r²SCAN+rVV10 relaxed it to zero stress. Plain r²SCAN then relaxed its atoms once more. Each site is a random Ti atom of a cell. The film only relaxes about the defect, and isn't melted or annealed with it, so an impurity that was there during growth may be bonded otherwise. Our plane-wave PAW DFT code relaxed each charge at fixed volume and spin, first in r²SCAN (500 eV) from distorted starts and from the neighbouring charges' structures, and then in HSE06 (450 eV) from the best of those, at Γ. Spin–orbit coupling and zero-point motion are left out. Charged cells have Kumagai and Oba's correction, and vertical levels that of Gake et al., both in our own code, with the film's dielectric constants from perturbation theory in r²SCAN, at Γ in one to three of its cells.", "known_error": "In our tests, mostly on vacancies, H and main-group guests in oxides and nitrides, a site's thermodynamic level in HSE06 moved by 0.05 eV in VASP at the same structures (root mean square), by 0.2 in a cell four times as large, and by 0.2 with 60% more starts, which moved a mean of six sites by 0.1. Most hardly moved, and a few by 1 eV or more. Those starts moved HSE06's vertical levels by 0.4 eV, and formation energies in both HSE06 and r²SCAN by 0.2, apart from two sites in Si₃N₄. Where we compared them, HSE06's gaps of such cells lay from about 1.5 eV under measured ones (SiO₂ and AlN) to about 1 over (Nb₂O₅), so whether a level near an edge is in a real film's gap isn't settled.", "check_against_measurements": "In HSE06, eleven vertical levels in amorphous oxides were 0.9 eV from measured absorption, photoemission and detrapping energies (root mean square), which misses our bar of 0.6, though an absorption also has the attraction that these leave out. The error in a change was 1.2 eV, against 2.1 for predicting none. HSE06's thermodynamic levels in two silicate glasses failed against redox potentials in melts: under 80% of pairs were in order, and changes were worse than predicting none. A melt compensates each charge and these cells don't, and the errors follow the defect's charge, by about 1 eV for each unit.", "definitions": "A level is the Fermi level at which two relaxed charges are equal in energy, whatever barrier lies between them. A vertical level keeps the atoms of its first charge, and has no attraction between electron and hole. Each method's edges are its own highest filled and lowest empty levels of the same cell with nothing added. They can be tail states, and they and the film's own traps can lie on the miscoordinated atoms that a fast quench leaves. U is the level at which a charge gains an electron less that at which it loses one. It is given only at sites where every carrier is on or beside the defect, and the spin on the Mg changes in both steps with no bond between anions made or broken, so its mean needn't be the difference of the mean levels. A carrier counts as spread if under about half of it lies in a sphere of 15 atoms' volume. So small a cell can't hold a shallow, hydrogen-like state. A state with no unpaired electron is spin-restricted. Each method has its own state of each charge, which is the lowest that it found, except that one with a spread carrier has to be 0.7 eV lower to count, and one with a carrier trapped elsewhere 0.5 eV. Charges that weren't tried can be lower, as the film itself can trap further carriers. A bond is any contact within 0.45 Å of the covalent radii's sum that no third atom bridges at over 80°. Formation energies have the Fermi level at the method's own valence edge, and exchange atoms with hcp Mg and ω-Ti. They leave out what the glass itself gained, where undoing the defect shows a gain. If the Mg held all the change, its formal valence would be the charge plus 4. An atom's spin or share is that in its Voronoi cell.", "charges_tried": ["0", "−1", "−2"], "site": "3 of 6", "place_angstrom": [6.04, 1.59, 7.64], "bonds_of_the_Ti_that_was_there_in_r2scan": "O at 1.88, O at 1.88, O at 1.92, O at 2.00, O at 2.00, O at 2.09 Å", "the_host_cells_atoms_by_number_of_bonds_in_r2scan": {"O": {"2": 15, "3": 51, "4": 6}, "Ti": {"5": 11, "6": 23, "7": 2}}, "structure_before_relaxing_made_from_the_r2scan_host": {"lattice_angstrom": [[10.487, 0.106, 0.014], [0.114, 10.981, 0.241], [0.017, 0.239, 10.713]], "positions_angstrom": {"O1": [6.76, 10.45, 10.22], "O2": [5.53, 4.83, 2.28], "O3": [4.77, 5.55, 10.15], "O4": [4.25, 8.07, 8.54], "O5": [6.57, 1.28, 1.33], "O6": [2.35, 3.66, 6.35], "O7": [2.44, 10.53, 4.53], "O8": [7.01, 5.62, 9.1], "O9": [0.89, 9.74, 0.11], "O10": [2.96, 9.18, 2.09], "O11": [5.14, 6.14, 7.32], "O12": [2.54, 11.28, 7.85], "O13": [1.26, 11.02, 2.43], "O14": [10.51, 5.24, 1.99], "O15": [5.25, 8.4, 5.93], "O16": [8.03, 5.24, 6.68], "O17": [10.33, 3.77, 10.89], "O18": [1.51, 1.32, -0.18], "O19": [10.34, 4.93, 7.31], "O20": [3.52, 6.74, 1.22], "O21": [10.3, 7.32, 6.8], "O22": [0.78, 2.41, 7.95], "O23": [7.03, 9.34, 4.1], "O24": [3.74, 6.77, 4.85], "O25": [6.07, 3.58, 7.82], "O26": [4.7, 3.18, 0.64], "O27": [0.74, 2.7, 3.22], "O28": [9.84, 6.08, 9.46], "O29": [2.83, 9.12, 6.83], "O30": [0.33, 7.08, 0.6], "O31": [8.21, 10.33, 1.95], "O32": [8.21, 3.77, 2.57], "O33": [4.35, 1.87, 6.59], "O34": [9.52, 1.55, 1.7], "O35": [2.28, 6.34, 6.64], "O36": [9.49, 0.78, 10.05], "O37": [1.32, 7.17, 3.48], "O38": [3.7, 0.89, 0.93], "O39": [1.83, 5.41, 9.43], "O40": [3.73, 10.24, 10.18], "O41": [3.15, 4.97, 3.31], "O42": [10.23, 10.97, 6.58], "O43": [1.46, 1.49, 5.5], "O44": [0.58, 9.13, 5.17], "O45": [6.75, 1.93, 5.93], "O46": [3.51, 2.12, 3.72], "O47": [2.32, 4.02, 0.86], "O48": [6.95, 8.31, 8.52], "O49": [8.75, 9.08, 10.48], "O50": [0.47, 4.95, 4.96], "O51": [6.54, 6.06, 4.81], "O52": [5.69, 9.83, 1.75], "O53": [7.14, 3.56, 0.11], "O54": [5.52, 7.39, 3.0], "O55": [8.14, 7.61, 2.1], "O56": [1.34, 7.93, 8.83], "O57": [5.59, 1.83, 9.49], "O58": [9.43, 2.62, 5.8], "O59": [5.1, 4.12, 5.14], "O60": [5.49, 11.17, 4.68], "O61": [5.88, 7.73, 0.26], "O62": [5.42, 10.62, 7.65], "O63": [3.34, 3.02, 9.01], "O64": [6.24, 2.22, 3.41], "O65": [7.73, 0.83, 7.91], "O66": [9.6, 9.26, 8.29], "O67": [8.37, 7.79, 5.57], "O68": [8.86, 3.25, 8.81], "O69": [8.22, 0.63, 4.18], "O70": [10.38, 9.05, 2.5], "O71": [9.11, 6.4, 3.88], "O72": [7.87, 10.01, 6.6], "Ti73": [10.1, 7.09, 2.41], "Ti74": [6.88, 0.27, 3.06], "Ti75": [0.61, 5.41, 10.81], "Ti76": [2.98, 2.71, 10.76], "Ti77": [8.49, 1.1, 5.98], "Ti78": [5.48, 0.38, 0.22], "Ti79": [4.95, 5.67, 3.89], "Ti80": [7.42, 7.51, 3.91], "Ti81": [9.43, 6.11, 5.74], "Ti82": [3.8, 7.49, 6.71], "Ti83": [4.58, 8.16, 1.65], "Ti84": [1.9, 1.37, 3.67], "Ti85": [1.07, 6.27, 8.04], "Ti86": [3.83, 9.94, 8.34], "Ti87": [7.85, 9.9, 8.75], "Ti88": [0.51, 3.39, 6.18], "Ti89": [2.47, 10.56, 0.81], "Ti90": [1.44, 9.22, 3.44], "Ti91": [1.59, 10.61, 6.23], "Ti92": [5.01, 2.14, 4.78], "Ti93": [0.11, 8.61, 9.93], "Ti94": [6.15, 4.94, 6.49], "Ti95": [5.8, 7.1, 9.22], "Ti96": [2.7, 2.28, 7.46], "Ti97": [3.92, 4.97, 1.14], "Ti98": [9.79, -0.08, 1.13], "Ti99": [6.17, 9.84, 5.77], "Ti100": [9.58, 9.05, 6.4], "Ti101": [9.91, 3.35, 2.09], "Ti102": [5.78, 3.96, 9.72], "Ti103": [6.61, 3.27, 1.87], "Ti104": [2.11, 5.84, 4.5], "Ti105": [8.69, 4.97, 8.52], "Ti106": [7.34, 8.94, 0.95], "Ti107": [10.29, 2.3, 9.58], "Mg108": [6.04, 1.59, 7.64]}}, "gap_in_hse06_ev": 4.27, "gap_in_r2scan_ev": 3.01, "levels": [{"charges": "0/−1", "above_valence_edge_in_hse06_ev": 2.08, "below_conduction_edge_in_hse06_ev": 2.19, "above_valence_edge_in_r2scan_ev": 1.08, "notes_on_hse06": ["Here the spin changes on the atoms beside the Mg, and hardly on the Mg itself."]}, {"charges": "−1/−2", "above_valence_edge_in_hse06_ev": 1.44, "below_conduction_edge_in_hse06_ev": 2.83, "above_valence_edge_in_r2scan_ev": 0.77, "notes_on_hse06": ["Here the spin changes on the atoms beside the Mg, and hardly on the Mg itself."]}, {"charges": "0/−2", "above_valence_edge_in_hse06_ev": 1.76, "below_conduction_edge_in_hse06_ev": 2.51, "above_valence_edge_in_r2scan_ev": 0.93}], "vertical_levels": [{"from_charge": "−1", "to_charge": "−2", "above_valence_edge_in_hse06_ev": 3.06, "below_conduction_edge_in_hse06_ev": 1.21}], "states_in_hse06": [{"charge": "0", "unpaired_electrons": 0, "carriers": "on or beside the defect", "lowest_of_the_charges_tried_at_fermi_levels": "below 1.76 eV", "formation_energy_in_r2scan_ev": 4.94, "bonds_of_the_added_Mg": "O at 1.92, O at 1.97, O at 2.00, O at 2.03, O at 2.10, O at 2.17 Å", "new_bonds_between_anions": ["O45–O65 at 1.47 Å"], "other_minima": [{"uncorrected_energy_over_this_in_hse06_ev": 0.22, "unpaired_electrons": 0}, {"uncorrected_energy_over_this_in_hse06_ev": 1.09, "unpaired_electrons": 2, "carriers": "some trapped elsewhere in the film"}], "unpaired_electrons_tried_in_either_method": [0, 2], "starts": {"HSE06": 3, "r²SCAN": 16}, "largest_force_ev_per_angstrom": 0.057, "relaxed_positions_of_atoms_that_moved_over_0.15_angstrom": {"O5": [6.52, 1.32, 1.53], "O33": [4.29, 1.88, 6.42], "O40": [3.54, 10.12, 10.14], "O45": [6.97, 1.22, 6.32], "O46": [3.5, 2.09, 3.53], "O53": [7.16, 3.58, 0.27], "O57": [5.68, 1.92, 9.69], "O58": [9.44, 2.71, 5.67], "O63": [3.33, 2.82, 8.9], "O64": [6.38, 2.3, 3.66], "O65": [7.74, 1.11, 7.57], "O69": [8.39, 0.6, 4.15], "O72": [7.87, 9.87, 6.74], "Ti77": [8.81, 1.09, 5.89], "Ti87": [7.78, 9.72, 8.76], "Ti91": [1.67, 10.5, 6.13], "Ti92": [4.85, 2.17, 4.67], "Ti95": [5.69, 6.99, 9.3], "Ti96": [2.67, 2.18, 7.33], "Ti99": [6.15, 9.98, 5.95], "Ti103": [6.7, 3.28, 2.03], "Mg108": [5.72, 1.64, 7.79]}}, {"charge": "−1", "unpaired_electrons": 1, "carriers": "on or beside the defect", "formation_energy_in_r2scan_ev": 6.02, "correction_included_in_hse06_ev": 0.14, "bonds_of_the_added_Mg": "O at 1.96, O at 1.97, O at 2.06, O at 2.09, O at 2.12, O at 2.19 Å", "atoms_with_most_spin": [{"atom": "O65", "spin": 0.75, "from_the_added_atom_angstrom": 2.1, "bonds": "Ti at 1.98, Mg at 2.12, Ti at 2.20 Å"}, {"atom": "O72", "spin": 0.22, "from_the_added_atom_angstrom": 3.3, "bonds": "Ti at 1.94, Ti at 2.04, Ti at 2.17, Ti at 2.27 Å"}], "other_minima": [{"uncorrected_energy_over_this_in_hse06_ev": 0.44, "unpaired_electrons": 1}, {"uncorrected_energy_over_this_in_hse06_ev": 0.53, "unpaired_electrons": 1}], "unpaired_electrons_tried_in_either_method": [1], "starts": {"HSE06": 3, "r²SCAN": 11}, "largest_force_ev_per_angstrom": 0.036, "relaxed_positions_of_atoms_that_moved_over_0.15_angstrom": {"O65": [7.86, 0.66, 7.87], "Ti77": [8.47, 1.16, 5.82]}}, {"charge": "−2", "unpaired_electrons": 0, "lowest_of_the_charges_tried_at_fermi_levels": "above 1.76 eV", "formation_energy_in_r2scan_ev": 6.79, "correction_included_in_hse06_ev": 0.35, "bonds_of_the_added_Mg": "O at 1.95, O at 1.96, O at 2.09, O at 2.09, O at 2.09, O at 2.20 Å", "unpaired_electrons_tried_in_either_method": [0, 2], "starts": {"HSE06": 2, "r²SCAN": 9}, "largest_force_ev_per_angstrom": 0.022, "relaxed_positions_of_atoms_that_moved_over_0.15_angstrom": {"O65": [7.9, 0.77, 7.92]}}]}